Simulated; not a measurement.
{"formula": "MgCd2O3", "space_group": "Cmc2_1", "property": "surface energy and band edges", "of": {"face": "(0 0 1)", "terminations": ["half a plane of O, with MgCd2 at 2.00 Å beneath it as cut", "half a plane of O, with 2 O at 0.22 Å beneath it as cut"]}, "method": {"name": "r²SCAN on a slab", "program": "dft"}, "notes": ["The cut leaves half of one plane on each side, and a face that ends in a whole plane can have very different values.", "The cut breaks 9.3 Cd–O (2.19 to 2.24 Å) and 3.1 Mg–O (1.96 to 1.97 Å) bonds per nm², for the two new faces together.", "The slab's two sides differ, so its energy and stress are their means, and any pair of numbers is in the order of the terminations.", "The slab is bare and stoichiometric. A learned potential (PET-OMat) chose its cut.", "The remaining notes are on the crystal's structure and ground state.", "The gap of an oxide of Zn, Cd, In or tetravalent Sn in r²SCAN is often half the real one."], "caution": "Some of these results are doubtful; see the notes after them.", "values": {"mean_surface_energy_J_per_m2": null, "ionisation_energy_eV": null, "electron_affinity_eV": null}, "structure": {"cell": {"a": 10.557, "b": 6.084, "c": 5.445}, "sites": [["Mg", "4a", 0, 0.1609, 0], ["Cd", "8b", 0.1628, 0.3277, 0.4904], ["O", "4a", 0, 0.1365, 0.3602], ["O", "8b", 0.1534, 0.3209, 0.9004]], "relaxed_in": "r²SCAN", "starting_structure": "a calculated one from the Alexandria database", "slab": {"atoms": 72, "thickness_A": 16.3, "surface_cell": {"a": 6.08, "b": 10.56, "gamma": 90.0}}}, "ground_state": {"method": "r²SCAN", "program": "dft", "energy_above_hull_meV_per_atom": 85, "magnetic_order": "none"}, "notes_on_the_results": {"notes": ["As cut, the slab seems to have an electric field inside, from a polar cut or from charge that passes between its sides, and it wasn't relaxed. Another termination of this face needn't have one. Such a field tilts a slab's levels, and makes its energy depend on its thickness. So its figures are unreliable, and none is given as a value."], "on_the_method": {"known_error": "None applies, since it gives no value."}}, "run_times": {"this_property": ["The learned potential PET-OMat, first guess at the structure, which DFT may not use (12 atoms): 11 s on 4 vCPUs (AMD EPYC).", "The learned potential PET-OMat, screening and relaxations of candidate slabs, 4 runs (at most 128 atoms): from 64 s (1 face) to 4.9 min (13 faces) on 16 vCPUs, summing to 8.5 min.", "r²SCAN relaxation in a fixed cell, 2 runs (24 atoms, 9 k-points, cell with vacuum): 21 s (5 steps) and 22 s (4 steps) on 4 vCPUs.", "r²SCAN relaxation in a fixed cell, 4 runs (cell with vacuum): from 22 s (36 atoms, 9 k-points, 4 steps) to 57 s (72 atoms, 6 k-points, 5 steps) on 16 vCPUs (AMD EPYC), summing to 2.2 min.", "r²SCAN single point, 11 runs: from 5 s (12 atoms, 64 k-points) to 60 s (36 atoms, 16 k-points, cell with vacuum) on 4 vCPUs, summing to 5.0 min.", "r²SCAN single point, 10 runs: from 21 s (36 atoms, 16 k-points, cell with vacuum) to 3.9 min (72 atoms, 54 k-points, cell with vacuum) on 16 vCPUs (AMD EPYC), summing to 9.7 min.", "r²SCAN single point with band energies, 3 runs (cell with vacuum): from 45 s (36 atoms, 16 k-points, bands at 22 k-points) to 1.8 min (72 atoms, 8 k-points, bands at 18 k-points) on 16 vCPUs (AMD EPYC), summing to 3.6 min.", "r²SCAN single point with band energies, 2 runs (12 atoms, bands at 1 k-point): 9 s (48 k-points) and 12 s (90 k-points) on 4 vCPUs (AMD EPYC).", "HSE06 single point with band energies (12 atoms, 90 k-points, bands at 1 k-point): 80 s on 16 vCPUs (Intel Xeon).", "HSE06 single point, 3 runs (6 k-points, cell with vacuum): from 2.1 min (24 atoms) to 27 min (48 atoms) on 16 vCPUs (AMD EPYC), summing to 31 min.", "Together these used 16 vCPU-hours.", "These runs were for 5 cuts of its faces together."]}}